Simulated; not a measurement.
{"formula": "Bi6MgO8(SO4)2", "space_group": "C2", "property": "point defect", "of": {"defect": "Mg on Bi's site", "site": ["Bi", "4c", 0.0221, 0, 0.6947]}, "method": {"name": "r²SCAN supercell at one k-point, searched from several starting structures in PBEsol, corrected for its size, and set against HSE06's band edges", "program": "VASP 6.6.1, with our DFT code for the band edges and the permittivity, and pydefect 0.10.1 for the correction", "known_error": "This sort of defect wasn't checked systematically, but donors' levels deeper than 0.1 eV were 0.4 eV from measured ones on average, and anion vacancies' 0.6 eV, and localised holes were up to 0.8 eV too deep; formation energies were 0.5 eV off for Schottky and Frenkel pairs, nearly all in halides, and a like calculation of neutral oxygen vacancies was 0.8 eV off."}, "notes": ["Only the nearest neighbours are listed, so longer bonds may be left out. In such a compound of Bi, HSE06's gap may be too wide as well as too narrow, and the levels' depths err with it. The edges' error also passes into the formation energies of charged states, and of those with a shallow or localised carrier.", "The remaining notes are on the crystal's structure and ground state.", "With spin–orbit coupling a gap in r²SCAN is usually too narrow, so it needn't be nearer the real one than the gap without."], "caution": "Some of these results are doubtful; see the notes after them.", "structure": {"cell": {"a": 15.557, "b": 5.543, "c": 11.347, "beta": 131.85}, "sites": [["Bi", "4c", 0.0221, 0, 0.6947], ["Bi", "4c", 0.1535, 0.5054, 0.6457], ["Bi", "4c", 0.1608, 0.5787, 0.9906], ["Mg", "2a", 0, 0.9898, 0], ["S", "4c", 0.142, 0.4674, 0.2733], ["O", "2b", 0, 0.2774, 0.5], ["O", "2b", 0, 0.7558, 0.5], ["O", "4c", 0.0696, 0.4965, 0.3145], ["O", "4c", 0.093, 0.9313, 0.9436], ["O", "4c", 0.1061, 0.2437, 0.1776], ["O", "4c", 0.1192, 0.6775, 0.1723], ["O", "4c", 0.1622, 0.7286, 0.8111], ["O", "4c", 0.1729, 0.2339, 0.8141], ["O", "4c", 0.2348, 0.9551, 0.5871]], "relaxed_in": "r²SCAN", "starting_structure": "a guess, made by putting other elements into another crystal's structure, and relaxing or resizing it with learned potentials"}, "values": {"host_band_gap_eV": 4.3, "stable_charges": [0, -1], "further_charges_may_be_stable": true, "transition_levels": [{"charges": "0/-1", "above_valence_band_eV": 1.16, "below_conduction_band_eV": 3.14, "kind": "hole localised at the defect"}], "formation_energy_with_fermi_level_at_valence_band_top_eV": {"0": 1.84, "-1": 3.0}, "formation_energy_with_fermi_level_in_mid_gap_eV": 0.85, "growth_for_these_energies": {"favours_the_defect": "most", "chemical_potentials_from_elements_at_0_K_eV": {"Mg": -4.85, "Bi": -1.73}, "in_equilibrium_with": ["O₂ gas at 1000 K and 1 bar", "solid MgO from the Materials Project", "solid MgSO₄ from the Materials Project"]}, "opposite_growth": {"chemical_potentials_from_elements_at_0_K_eV": {"Mg": -4.65, "Bi": -0.21}, "in_equilibrium_with": ["solid Bi₁₄O₂₀(SO₄) from the Materials Project", "solid Bi₂O₂(SO₄) from OQMD", "solid Bi₂O₂S from the Materials Project"], "adds_to_formation_energy_eV": 1.32}, "unpaired_electrons": {"0": 1, "-1": 0}, "capture_of_a_carrier": {"charge_before": 0, "captures": "electron", "zero_phonon_line_eV": 3.14, "relaxation_energy_eV": 1.27, "mean_phonon_energy_meV": 44, "huang_rhys_factor": 28.7, "classical_barrier_to_nonradiative_capture_eV": 0.69, "emission_peak_if_radiative_eV": 1.87, "emission_width_at_300_K_eV": 0.67}}, "ground_state": {"method": "r²SCAN", "program": "our DFT code", "energy_above_hull_meV_per_atom": 0, "magnetic_order": "none"}, "notes_on_the_results": {"notes": ["Charges from +1 to −1 were calculated, in a supercell of 75 atoms whose images lie 11.3 Å apart. There, at one mean-value k-point, away from Γ, VASP relaxed eleven defect structures with PBEsol, and then, with r²SCAN, the best at each charge that the defect held. A relaxation stops, often at its first step in the second functional, once it is predicted to gain under 4 meV more in the first or 8 meV in the second, and that gain is counted. One that runs out of steps may have up to 50 meV left. The size correction (after Kumagai and Oba) uses a static permittivity of 13 to 28 by axis. Of three sites it is on the one that is lowest at a charge of −1, by 0.20 and 0.24 eV in PBEsol. Its other charges were started only there, and on another site its levels may differ.", "Aligned by the mean electrostatic potential, HSE06's valence-band top lies 0.55 eV below r²SCAN's, and its conduction-band bottom 0.23 eV above r²SCAN's, whose gap is 3.52 eV with the supercell's settings. These values leave out spin–orbit coupling, which narrows the ground state's gap by 0.33 eV. Unless it is said below, a deep level stays put while those edges move, so its depth changes by that edge's shift.", "At the level (0/−1) the hole is localised on a single O (one with 1 Bi and 2 Mg neighbours). Its energy is taken from the orbital that it empties, in the distorted cell with that orbital filled, since r²SCAN would spread it out, and moves with the valence-band top from r²SCAN to HSE06. It isn't known whether the defect can turn positive, since no starting structure put a second hole into the first one's distortion.", "At a charge of −1, it has 5 O at 2.02 to 2.19 Å, where Bi had 5 O at 2.19 to 2.52 Å, and lies 0.5 Å off the site. At a charge of 0 the defect has the localised hole. 86% of its orbital is on one O. The O's 2 bonds to Mg, of 1.98 to 2.09 Å, lengthen by 0.06 Å, and its bond to Bi, of 2.11 Å, lengthens by 0.27 Å.", "At a charge of 0 the defect can capture an electron from the conduction-band bottom, which frees 3.14 eV. The atoms then move, by 4.6 amu^½ Å in mass-weighted distance, and give 1.27 eV to phonons, so the emission peaks at 1.87 eV. Of that relaxation, 0.35 eV is the correction for the cell's size, mostly for the ions' polarisation beyond it. The motion and its forces are only those within the cell. By the forces that set off that motion, the phonons' mean energy is 44 meV, and so the Huang–Rhys factor is 29. That makes the band 0.56 eV wide at half its height in the cold, and 0.67 eV at 300 K. The two states' parabolas cross 0.69 eV up, which is the classical barrier to capture without light. Any error in HSE06's gap passes into these energies. Stiff modes rule the phonons' mean energy, so the Huang–Rhys factor is a lower bound. The electron is taken from its band's edge, though by this method it first traps itself in this crystal, by 0.18 eV, which would lower the zero-phonon line by as much. In our tests in GaN, this method's emission peaks were 0.15 to 0.9 eV too low.", "At a charge of +1, r²SCAN's own state would be stable. It is left out, since this method can't put a further hole's energy on the same footing as the trapped first one's, so the defect may well turn positive.", "These further numbers aren't settled. A state at a charge of +1 isn't counted, since this method can't put a further, loosely held hole on the same footing as the trapped first one. If it is counted, then by r²SCAN's own states, at +1 and −1, without the trapped one, (+1/−1) lies 0.86 eV above the valence-band top.", "By this method a hole also traps itself in the perfect crystal, by 0.67 eV, so no more than the rest of its depth binds it to the defect.", "O₂ is taken as no richer than at 1000 K and 1 bar, and all else is at 0 K. With the Fermi level less than 1.30 eV below the conduction-band bottom its energy is below zero, so it would form until it had pushed the Fermi level back.", "The remaining notes are on the crystal's structure and ground state.", "Without spin–orbit coupling, a wide gap in r²SCAN of an oxide of Bi is typically within about 10% of the measured edge of absorption."]}, "run_times": {"this_property": ["Our DFT code, r²SCAN single point (25 atoms, 24 k-points): 19 s on 4 vCPUs (Intel Xeon).", "Our DFT code, HSE06 single point with band energies (25 atoms, 24 k-points, bands at 1 k-point): 2.5 min on 16 vCPUs (Intel Xeon).", "Our DFT code, r²SCAN single point with band energies (25 atoms, 72 k-points, bands at 4 k-points): 15 s on 16 vCPUs (Intel Xeon).", "Our DFT code, r²SCAN DFPT Γ-point phonons, permittivity and Born charges with their ground state (25 atoms, 24 k-points, further k-points of its own for the field's response): 2.3 min on 16 vCPUs (Intel Xeon).", "pydefect, finite-size charge corrections, 18 runs: 2 to 4 s each on 4 vCPUs (AMD EPYC), summing to 48 s.", "Its runs, timed or not, include those on the perfect crystal, and any on an element, but not those behind its hull of competing phases."]}}